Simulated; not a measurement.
{"formula": "Ba2Nd2Co4O11", "space_group": "Pmmm", "property": "surface energy and band edges", "of": {"face": "(0 1 0)", "terminations": ["2 Co, with O at 0.12 Å beneath it as cut", "Ba2O2, with 2 Co at 1.91 Å beneath it as cut"]}, "method": {"name": "r²SCAN on a slab", "program": "our DFT code"}, "notes": ["The cut breaks 25.6 Ba–O (2.83 to 3.01 Å) and 6.4 Co–O (1.90 to 1.92 Å) bonds per nm², for the two new faces together.", "The slab's two sides differ, so its energy and stress are their means, and any pair of numbers is in the order of the terminations.", "The slab is bare and stoichiometric. A learned potential (PET-OMat) chose its cut and starting positions, from which r²SCAN relaxed it, with its middle held.", "The remaining notes are on the crystal's structure and ground state.", "Nd is calculated as trivalent, with its 4f electrons held in the core, so their moment and levels are left out. Its PAW file is pslibrary's, regenerated with an added f projector that was set by agreement with VASP.", "r²SCAN can choose the wrong magnetic order, or give one to a crystal that really has none."], "caution": "Some of these results are doubtful; see the notes after them.", "structure": {"cell": {"a": 4.023, "b": 7.581, "c": 7.753}, "sites": [["Ba", "2q", 0, 0, 0.2547], ["Nd", "2r", 0, 0.5, 0.2344], ["Co", "2o", 0.5, 0.2507, 0], ["Co", "2p", 0.5, 0.2533, 0.5], ["O", "1b", 0.5, 0, 0], ["O", "1d", 0.5, 0, 0.5], ["O", "1f", 0.5, 0.5, 0], ["O", "2m", 0, 0.2676, 0], ["O", "2n", 0, 0.3008, 0.5], ["O", "4v", 0.5, 0.2945, 0.2664]], "relaxed_in": "r²SCAN", "starting_structure": "a measured one from the Crystallography Open Database", "slab": {"atoms": 76, "thickness_A": 15.2, "surface_cell": {"a": 8.05, "b": 7.75, "gamma": 90.0}}}, "values": {"mean_surface_energy_J_per_m2": null, "ionisation_energy_eV": null, "electron_affinity_eV": null}, "ground_state": {"method": "r²SCAN", "program": "our DFT code", "energy_above_hull_meV_per_atom": 26, "magnetic_order_without_4f_moments": "antiferromagnetic"}, "notes_on_the_results": {"notes": ["Those differ slightly, which adds to the error of any difference between the runs, and can by itself fail a check.", "The slab, or the cell that it's set against, may not have kept the crystal's state of spins and orbitals. So its figures are unreliable, and none is given as a value.", "In r²SCAN+U (U = 2.3 eV on Co) the crystal is a metal. Here it's relaxed and cut without the U, which our slabs keep only for closed shells, or for magnets with a clear gap. The slab's d or f electrons may still have settled in other orbitals than the crystal's, which isn't checked directly.", "The remaining notes are on the crystal's structure and ground state.", "Without a U, the gap in r²SCAN of a compound with moments on an open d shell can be several times too narrow."], "on_the_method": {"known_error": "None applies, since it gives no value."}}, "run_times": {"this_property": ["The learned potential PET-OMat, first guess at the structure, which DFT may not use (38 atoms): 8 s on 4 vCPUs (AMD EPYC).", "The learned potential PET-OMat, screening and relaxations of candidate slabs, 4 runs: from 70 s (at most 96 atoms, 1 face) to 5.6 min (at most 200 atoms, 6 faces) on 16 vCPUs, summing to 15 min.", "Our DFT code, r²SCAN single point, 18 runs (spin-polarised): from 35 s (38 atoms, 80 k-points) to 22 min (114 atoms, 56 k-points, cell with vacuum) on 16 vCPUs, summing to 90 min.", "Our DFT code, r²SCAN relaxation in a fixed cell, 2 runs (76 atoms, spin-polarised, cell with vacuum): 59 min (9 k-points, 12 steps) and 62 min (25 k-points, 6 steps) on 16 vCPUs (AMD EPYC).", "Our DFT code, r²SCAN single point (76 atoms, 49 k-points, spin-polarised, cell with vacuum): 48 min on 16 vCPUs (AMD EPYC).", "Our DFT code, r²SCAN relaxation in a fixed cell, 7 runs (spin-polarised, cell with vacuum): from 2.6 min (76 atoms, 9 k-points, 8 steps) to 31 min (114 atoms, 25 k-points, 23 steps) on 16 vCPUs (AMD EPYC), summing to 61 min.", "Our DFT code, r²SCAN single point with band energies, 4 runs (spin-polarised): from 16 s (38 atoms, 3×3×3 k-mesh, bands at 1 k-point) to 16 min (114 atoms, 16 k-points, bands at 20 k-points, cell with vacuum) on 16 vCPUs, summing to 22 min.", "Our DFT code, HSE06 single point with band energies, 2 runs (38 atoms, 3×3×3 k-mesh, bands at 2 k-points, spin-polarised): 7.6 to 11 min each on 32 vCPUs (AMD EPYC).", "Our DFT code, PBEsol+U single point, 2 runs (38 atoms, 8 k-points, spin-polarised): 30 to 37 s each on 4 vCPUs (AMD EPYC).", "Our DFT code, PBEsol+U search for the lowest filling of the orbitals (38 atoms, 8 k-points, spin-polarised, light settings): 4.3 min on 4 vCPUs (AMD EPYC).", "Our DFT code, HSE06 single point, with its SCF unconverged, 5 runs (76 atoms, spin-polarised, cell with vacuum): from 12 min (6 k-points) to 28 min (9 k-points) on 32 vCPUs, summing to 1.7 h.", "Our DFT code, HSE06 single point, unfinished (76 atoms, 4 k-points, spin-polarised, cell with vacuum): 5.0 h on 32 vCPUs (AMD EPYC).", "Together these used 320 vCPU-hours.", "These runs were for 4 cuts of its faces together."]}}